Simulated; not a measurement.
{"formula": "LiCu3TiS4", "space_group": "P-43m", "property": "relaxed structure and ground state", "method": {"name": "rev-vdW-DF2", "program": "VASP 6.6.1", "in_general": "The crystal is relaxed with density functional theory in VASP, a plane-wave PAW code, using rev-vdW-DF2, a nonlocal van der Waals functional, with spin. DFT starts from a learned potential's guess (PET-MAD or PET-OMat) where that lies near the starting structure, and from the starting structure too where the guess goes far. A few collinear magnetic orders are tried wherever a moment survives, and the relaxation keeps the starting symmetry unless such an order lowers it. All this is at 0 K, for perfectly ordered crystals, without zero-point energy, spin–orbit coupling or a Hubbard U. VASP gives the energies, forces and stresses, and our own optimiser moves the atoms and the cell, with the stress corrected for the finite cutoff."}, "values": {"volume_Å3_per_atom": 18.17, "density_g_per_cm3": 3.79, "formation_energy_eV_per_atom": -0.883, "band_gap_eV": 1.53, "least_direct_gap_eV": 1.94, "magnetic_order": "none"}, "structure": {"cell": {"a": 5.468}, "sites": [["Li", "1a", 0, 0, 0], ["Cu", "3c", 0, 0.5, 0.5], ["Ti", "1b", 0.5, 0.5, 0.5], ["S", "4e", 0.2588, 0.2588, 0.2588]], "relaxed_in": "rev-vdW-DF2", "starting_structure": "a calculated one, made by putting other elements into a structure from the Materials Project or the Crystallography Open Database and relaxing it with the learned potential PET-OMat", "before_relaxation": {"space_group": "P-43m", "cell": {"a": 5.496}, "sites": [["Li", "1a", 0, 0, 0], ["Cu", "3c", 0, 0.5, 0.5], ["Ti", "1b", 0.5, 0.5, 0.5], ["S", "4e", 0.2599, 0.2599, 0.2599]]}}, "notes_on_the_results": {"notes": ["Relaxed LiCu₃TiS₄: space group P-43m, 9 atoms in the primitive cell, 18.17 Å³ per atom, 3.79 g/cm³", "Neighbours: Li has 4 S at 2.45 Å [LiS₄ tetrahedron]. Cu has 4 S at 2.34 Å and 2 Ti at 2.73 Å [CuS₄ tetrahedron]. Ti has 4 S at 2.28 Å and 6 Cu at 2.73 Å [TiS₄ tetrahedron]. S has 1 Ti at 2.28 Å, 3 Cu at 2.34 Å and 1 Li at 2.45 Å. The shortest Li–Cu distance is 3.87 Å and Cu–Cu 3.87 Å.", "Formation energy: −0.883 eV per atom, from bcc Li (space group Im-3m), fcc Cu (space group Fm-3m), ω-Ti (space group P6/mmm; rev-vdW-DF2 puts this form 11 meV per atom lower than hcp Ti) and orthorhombic S₈ (space group Fddd).", "Magnetism: no moments survive from a start with parallel spins.", "Band gap (rev-vdW-DF2): 1.53 eV, indirect, from R to X. The least direct gap is 1.94 eV, at a point near k = (0.5, 0.5, 0.29). Here k is in the reciprocal axes of the conventional cell."]}, "run_times": {"this_calculation": ["The learned potential PET-MAD, first guess at the structure, which DFT may not use (9 atoms): 12 s on 4 vCPUs (AMD EPYC).", "VASP, rev-vdW-DF2 single point, 2 runs (9 atoms): 41 s (128 k-points) and 71 s (32 k-points, spin-polarised, light settings) on 16 vCPUs (AMD EPYC).", "The learned potential PET-OMat, finite-difference Hessian to precondition DFT's relaxation (9 atoms): 12 s on 4 vCPUs (AMD EPYC).", "VASP, rev-vdW-DF2 relaxation (9 atoms, 32 k-points, 3 steps): 46 s on 16 vCPUs (Intel Xeon).", "VASP, rev-vdW-DF2 single point with band energies (9 atoms, 54 k-points, bands at 107 k-points): 72 s on 16 vCPUs (AMD EPYC).", "Together these used 63 vCPU-minutes."]}}